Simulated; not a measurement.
{"formula": "Ca4MgF10", "space_group": "I4/m", "property": "band gap", "method": {"name": "HSE06, without phonons or spin–orbit coupling, but for the values that name the coupling", "program": "dft"}, "notes": ["Coordinates of k are in the reciprocal axes of the conventional cell."], "structure": {"cell": {"a": 8.444, "c": 5.347}, "sites": [["Ca", "8h", 0.2028, 0.3992, 0], ["Mg", "2a", 0, 0, 0], ["F", "4d", 0, 0.5, 0.25], ["F", "16i", 0.0969, 0.1913, 0.2391]], "relaxed_in": "r²SCAN", "starting_structure": "a calculated one from the Alexandria database"}, "values": {"band_gap_eV": 9.14, "gap_type": "indirect", "valence_top_at": "zone-boundary point k = (1, 0, 0)", "conduction_bottom_at": "Γ", "least_direct_gap_eV": 9.34, "least_direct_gap_at": "Γ", "band_gap_with_spin_orbit_eV": 9.14}, "ground_state": {"method": "r²SCAN", "program": "dft", "energy_above_hull_meV_per_atom": 55, "band_gap_eV": 7.74, "magnetic_order": "none"}, "notes_on_the_results": {"notes": ["Spin–orbit coupling doesn't change the gap in r²SCAN on this structure, and so is taken not to change HSE06's."], "on_the_method": {"known_error": "In our tests on 19 halides to which it gave over 6 eV, HSE06 was 2 eV narrower than the measured gap on average."}}, "run_times": {"this_property": ["HSE06 single point with band energies (15 atoms, 45 k-points, bands at 4 k-points): 24 s on 16 vCPUs (AMD EPYC).", "r²SCAN+SOC single point with band energies (15 atoms, 45 k-points, with a search for the band edges over many further k-points): 16 s on 16 vCPUs (AMD EPYC).", "Together these used 11 vCPU-minutes.", "Of these, the runs added for a study of the band edges with spin–orbit coupling (methods run: r²SCAN+SOC) used 4.3 vCPU-minutes.", "A calculation may also rest on runs that weren't added for it."]}}